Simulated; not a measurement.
{"subject": "Diffusion of Ca along the coincidence interface of Cu(111) with Ta-terminated WC-type TaN(0001)", "series": ["Solutes and the host's own atoms diffusing along the coincidence interface of Cu(111) with Ta-terminated WC-type TaN(0001), in which the moving element changes", "Diffusion of Ca along interfaces of Cu (fcc), in which the liner or cap changes"], "method": "Plane-wave PAW r²SCAN, at a cutoff of 510 eV, with no spin–orbit coupling, zero-point energy, tunnelling or entropy. The periodic cell has 147 sites and one defect, 8.8 Å from its images. Its size is fixed, as are the atoms at its second interface, 14.7 Å away through the Cu and 11.0 Å on the other side. The perfect crystal's cell has 108 sites, and meshes that are about as dense. A learned potential proposed the defect's forms and the hops between them, some of several atoms at once, from 4.5 Å into the Cu, where heights are negative, to 1.0 Å beyond the interface. The guest wasn't tried on the sites of the TaN or inside that, where it may lie lower. An optimiser of ours then relaxed on r²SCAN's forces the forms that might be lowest, and the forms and saddles of the lowest routes, aiming at 0.03 eV/Å, on 6 k-points and with a Gaussian smearing of 0.25 eV. Those runs had no spin. It passed by those of the host's hops that the potential, corrected by the case's DFT results, put about 0.3 eV or more under their route's top. Hops in which atoms pass from site to site in a ring round the cell were left out. Each relaxed hop was traced from end to end, in steps that move no atom by more than about 1 Å, so a short one may have no points but its ends and its top. No frequencies were calculated. Each energy is a single point on 33 k-points, with a search for lower electronic states, extrapolated from a smearing of 0.15 eV. There the program solves a few k-points and interpolates to the rest, and the search's trials take a coarser mesh. The other methods are such single points on r²SCAN's deciding structures, on 33 k-points, scaled to their own volume of Cu: PBEsol (480 eV, lengths × 0.9964) and RPBE (480 eV, lengths × 1.0269). Lengths, charges and moments are r²SCAN's. A route is a chain of hops that carries Ca on without end, at least partly along the named direction, and its migration barrier is its highest point over that defect's lowest form. A guest and its vacancy or extra atom travel together, within about half the cell's width, so routes on which they part are left out. Each activation energy counts from the lowest state in its own cell, so where the interface binds the mover it can have a higher one than the crystal and still carry more. An activation energy adds the cost of forming that defect from the lowest state of Ca in the same cell, with the host's atoms taken from or given to the perfect crystal.", "known_errors": "In random cases without a gap, a second search, twice as hard and on another potential, changed the easiest direction's value by 0.03 eV on average (2% of the mean value), and by over 0.1 eV in 4 of 32, and the other direction's by 0.02 eV on average (1% of the mean value), and by over 0.1 eV in 3 of 32. In tests, mostly of metals' grain boundaries, a new search in a cell of about twice the area changed the easiest direction's value by 0.15 eV on average (8% of the mean value), and by over 0.1 eV in 7 of 12, and the other direction's by 0.13 eV on average (6% of the mean value), and by over 0.1 eV in 3 of 11. One ordered boundary or interface at 0 K isn't a real one, which is more disordered and has many routes.", "lab_check": "This sort missed its lab check, of activation energies along wires' interfaces. Differences between liners or caps were off by 0.39 eV, or 128% of their measured size. Real liners and caps are often amorphous, and ours are crystals.", "clean_interface": {"method": "r²SCAN", "surface_cells_of_wire_and_partner": [4, 3], "angle_between_their_shortest_lattice_vectors_deg": 30.0, "wire_strain_percent": 0, "partner_principal_strains_percent": [-0.6, -0.6], "wire_thickness_A": 14.7, "partner_thickness_A": 11.0, "wire_atoms_in_a_full_layer": 12, "wire_atoms_added_at_the_interface": 0, "wires_outer_layers": [{"atoms": 12, "spacing_from_the_partners_first_layer_A": 2.31}], "pairs_across_the_interface": {"Cu-N": {"shortest_A": 3.84}, "Cu-Ta": {"shortest_A": 2.54, "within_3.62_A": {"pairs_per_nm2": 54.2, "mean_A": 2.9}}}, "work_of_separation_J_m2": 3.86, "work_of_parting_one_layer_within_the_wire_J_m2": 3.1, "found_by": "learned potentials' searches over translations and the number of the wire's atoms, with the lowest forms relaxed in r²SCAN. The orientation and termination were chosen, and the interface was kept sharp."}, "in_the_perfect_crystal": [{"defect": "Ca on a site", "searched": {"PET-MAD": {"starts": 5, "forms": 1}, "r²SCAN": {"forms": 1}}, "forms": [{"form": "A", "Ca": {"neighbours_A": {"Cu": [2.67, 2.67, 2.67, 2.67, 2.67, 2.67, 2.67, 2.67, 2.67, 2.67, 2.67, 2.67]}, "next_atom_beyond_those_A": 3.55, "Voronoi_volume_A3": 13.4, "from_the_nearest_Cu_site_A": 0.0, "Bader_charge_e": 1.2}, "over_the_lowest_form_eV": {"r²SCAN": 0.0}}], "lowest_form_over_the_lowest_state_of_Ca_here_eV": {"r²SCAN": 0.0, "PBEsol": 0.0, "RPBE": 0.0}}, {"defect": "Ca in place of Cu, with one Cu vacancy", "searched": {"PET-MAD": {"starts": 20, "forms": 6, "paths": 11}, "r²SCAN": {"forms": 2, "paths": 1}}, "forms": [{"form": "A", "Ca": {"neighbours_A": {"Cu": [2.53, 2.53, 2.53, 2.53, 2.85, 2.85, 2.86, 2.87]}, "next_atom_beyond_those_A": 3.28, "Voronoi_volume_A3": 16.3, "from_the_nearest_Cu_site_A": 1.24, "Bader_charge_e": 1.28}, "emptiest_Cu_site_before_it_was_emptied": {"neighbours_A": {"Cu": [2.53, 2.53, 2.53, 2.53, 2.53, 2.53, 2.53, 2.53, 2.53, 2.53, 2.53, 2.53]}, "next_atom_beyond_those_A": 3.58, "Voronoi_volume_A3": 11.4}, "nearest_atom_to_that_site_now_A": 1.29, "Ca_to_that_A": 1.29, "over_the_lowest_form_eV": {"r²SCAN": 0.0}}, {"form": "B", "Ca": {"neighbours_A": {"Cu": [2.66, 2.66, 2.66, 2.67, 2.67, 2.67, 2.67, 2.68, 2.68, 2.68, 2.68, 2.68]}, "next_atom_beyond_those_A": 3.53, "Voronoi_volume_A3": 13.5, "from_the_nearest_Cu_site_A": 0.03, "Bader_charge_e": 1.2}, "emptiest_Cu_site_before_it_was_emptied": {"neighbours_A": {"Cu": [2.53, 2.53, 2.53, 2.53, 2.53, 2.53, 2.53, 2.53, 2.53, 2.53, 2.53, 2.53]}, "next_atom_beyond_those_A": 3.58, "Voronoi_volume_A3": 11.4}, "nearest_atom_to_that_site_now_A": 2.38, "Ca_to_that_A": 4.35, "over_the_lowest_form_eV": {"r²SCAN": 0.7}}], "lowest_form_over_the_lowest_state_of_Ca_here_eV": {"r²SCAN": 0.42, "PBEsol": 0.54, "RPBE": 0.36}, "main_hops": [{"hop": 1, "between_forms": ["A", "B"], "atoms_that_move_A": [["Cu", 2.35], ["Ca", 1.22]], "Ca_at_the_top": {"neighbours_A": {"Cu": [2.6, 2.61, 2.61, 2.63, 2.68, 2.69, 2.77, 2.78, 2.78, 2.79, 2.86, 2.87]}, "next_atom_beyond_those_A": 3.29, "Voronoi_volume_A3": 14.2, "Bader_charge_e": 1.23}, "top_over_its_two_ends_eV": {"r²SCAN": [0.94, 0.23]}, "top_over_the_lowest_form_eV": {"r²SCAN": 0.94}}], "lowest_route_in_any_direction": {"hops_in_a_repeat": 4, "repeat_A": 2.53, "highest_hop": 1, "migration_barrier_eV": {"r²SCAN": 0.94, "PBEsol": 0.94, "RPBE": 0.8}}}, {"defect": "Ca as an interstitial, or on a site beside an interstitial Cu atom", "not_calculated": "The learned potential put this defect's forms, and any routes that it found, over 1 eV above another's."}], "at_the_interface": [{"defect": "Ca on a site", "searched": {"PET-MAD": {"starts": 20, "forms": 5}, "r²SCAN": {"forms": 2}}, "forms": [{"form": "A", "Ca": {"height_A": -2.59, "neighbours_A": {"Cu": [2.71, 2.71, 2.72, 2.72, 2.72, 2.73, 2.74, 2.74, 2.74, 3.0, 3.01, 3.01, 3.08, 3.08, 3.08]}, "next_atom_beyond_those_A": 4.01, "Voronoi_volume_A3": 15.3, "from_the_nearest_Cu_site_A": 0.65, "Bader_charge_e": 1.29}, "host_atoms_well_off_their_sites": 2, "over_the_lowest_form_eV": {"r²SCAN": 0.0}}, {"form": "B", "Ca": {"height_A": -2.53, "neighbours_A": {"Cu": [2.7, 2.73, 2.73, 2.73, 2.74, 2.75, 2.77, 2.78, 2.78, 2.82, 2.86, 3.05, 3.09, 3.13]}, "next_atom_beyond_those_A": 3.52, "Voronoi_volume_A3": 15.4, "from_the_nearest_Cu_site_A": 0.79, "Bader_charge_e": 1.28}, "host_atoms_well_off_their_sites": 5, "over_the_lowest_form_eV": {"r²SCAN": 0.04}}], "lowest_form_over_the_lowest_state_of_Ca_here_eV": {"r²SCAN": 0.03, "PBEsol": 0.0, "RPBE": 0.0}}, {"defect": "Ca in place of Cu, with one Cu vacancy", "searched": {"PET-MAD": {"starts": 96, "forms": 52, "paths": 119}, "r²SCAN": {"forms": 12, "paths": 6, "further_tops_looked_at": 4}}, "forms": [{"form": "A", "Ca": {"height_A": -2.53, "neighbours_A": {"Cu": [2.67, 2.71, 2.71, 2.72, 2.75, 2.75, 2.76, 2.81, 2.82, 2.83, 2.83, 3.06, 3.12, 3.12]}, "next_atom_beyond_those_A": 3.59, "Voronoi_volume_A3": 15.4, "from_the_nearest_Cu_site_A": 0.74, "Bader_charge_e": 1.29}, "emptiest_Cu_site_before_it_was_emptied": {"height_A": -1.16, "neighbours_A": {"Cu": [2.36, 2.48, 2.54, 2.54, 2.54, 2.55, 2.55, 2.61, 2.7], "Ta": [2.54]}, "next_atom_beyond_those_A": 3.12, "Voronoi_volume_A3": 12.6}, "nearest_atom_to_that_site_now_A": 1.27, "Ca_to_that_A": 4.05, "host_atoms_well_off_their_sites": 6, "over_the_lowest_form_eV": {"r²SCAN": 0.0}}, {"form": "B", "Ca": {"height_A": -2.46, "neighbours_A": {"Cu": [2.55, 2.55, 2.58, 2.67, 2.74, 2.78, 2.93, 2.95, 2.96, 2.98, 3.1, 3.15]}, "next_atom_beyond_those_A": 3.28, "Voronoi_volume_A3": 16.0, "from_the_nearest_Cu_site_A": 0.79, "Bader_charge_e": 1.26}, "emptiest_Cu_site_before_it_was_emptied": {"height_A": -1.16, "neighbours_A": {"Cu": [2.36, 2.48, 2.54, 2.54, 2.54, 2.55, 2.55, 2.61, 2.7], "Ta": [2.54]}, "next_atom_beyond_those_A": 3.12, "Voronoi_volume_A3": 12.6}, "nearest_atom_to_that_site_now_A": 1.57, "Ca_to_that_A": 1.99, "host_atoms_well_off_their_sites": 4, "over_the_lowest_form_eV": {"r²SCAN": 0.06}}, {"form": "C", "Ca": {"height_A": -2.48, "neighbours_A": {"Cu": [2.57, 2.6, 2.61, 2.62, 2.74, 2.74, 2.84, 2.89, 2.94, 2.98, 3.06, 3.14, 3.26]}, "next_atom_beyond_those_A": 3.61, "Voronoi_volume_A3": 16.0, "from_the_nearest_Cu_site_A": 0.88, "Bader_charge_e": 1.27}, "emptiest_Cu_site_before_it_was_emptied": {"height_A": -1.16, "neighbours_A": {"Cu": [2.36, 2.48, 2.54, 2.54, 2.54, 2.55, 2.55, 2.61, 2.7], "Ta": [2.54]}, "next_atom_beyond_those_A": 3.12, "Voronoi_volume_A3": 12.6}, "nearest_atom_to_that_site_now_A": 1.78, "Ca_to_that_A": 1.8, "host_atoms_well_off_their_sites": 1, "over_the_lowest_form_eV": {"r²SCAN": 0.07}}, {"form": "D", "Ca": {"height_A": -3.11, "neighbours_A": {"Cu": [2.57, 2.58, 2.61, 2.64, 2.9, 2.92, 2.92, 2.96, 3.02, 3.08]}, "next_atom_beyond_those_A": 3.24, "Voronoi_volume_A3": 16.7, "from_the_nearest_Cu_site_A": 1.1, "Bader_charge_e": 1.3}, "emptiest_Cu_site_before_it_was_emptied": {"height_A": -3.23, "neighbours_A": {"Cu": [2.49, 2.49, 2.49, 2.53, 2.53, 2.53, 2.54, 2.54, 2.54, 2.57, 2.57, 2.57]}, "next_atom_beyond_those_A": 3.58, "Voronoi_volume_A3": 11.5}, "nearest_atom_to_that_site_now_A": 1.41, "Ca_to_that_A": 1.41, "over_the_lowest_form_eV": {"r²SCAN": 0.39}}, {"form": "E", "Ca": {"height_A": -3.2, "neighbours_A": {"Cu": [2.58, 2.61, 2.61, 2.64, 2.66, 2.68, 2.68, 2.69, 2.73, 2.74, 2.74, 2.81]}, "next_atom_beyond_those_A": 3.38, "Voronoi_volume_A3": 13.6, "from_the_nearest_Cu_site_A": 0.23, "Bader_charge_e": 1.2}, "emptiest_Cu_site_before_it_was_emptied": {"height_A": -1.16, "neighbours_A": {"Cu": [2.36, 2.48, 2.54, 2.54, 2.54, 2.55, 2.55, 2.61, 2.7], "Ta": [2.54]}, "next_atom_beyond_those_A": 3.12, "Voronoi_volume_A3": 12.6}, "nearest_atom_to_that_site_now_A": 1.69, "Ca_to_that_A": 4.43, "over_the_lowest_form_eV": {"r²SCAN": 1.06}}], "lowest_form_over_the_lowest_state_of_Ca_here_eV": {"r²SCAN": 0.0, "PBEsol": 0.04, "RPBE": 0.05}, "main_hops": [{"hop": 1, "between_forms": ["D", "C"], "atoms_that_move_A": [["Cu", 3.32], ["Ca", 1.14]], "Ca_at_the_top": {"height_A": -2.7, "neighbours_A": {"Cu": [2.61, 2.65, 2.66, 2.72, 2.77, 2.78, 2.83, 2.83, 2.95, 2.98, 3.01, 3.01, 3.03, 3.13]}, "next_atom_beyond_those_A": 3.74, "Voronoi_volume_A3": 15.7, "Bader_charge_e": 1.29}, "top_over_its_two_ends_eV": {"r²SCAN": [0.65, 0.96]}, "top_over_the_lowest_form_eV": {"r²SCAN": 1.04}}, {"hop": 2, "between_forms": ["one that isn't listed", "E"], "atoms_that_move_A": [["Cu", 1.58], ["Cu", 1.53], ["Cu", 1.29], ["Cu", 0.97], ["Cu", 0.95], ["Cu", 0.85], ["Cu", 0.8]], "Cu_at_the_top": {"height_A": -1.21, "neighbours_A": {"Cu": [2.31, 2.39, 2.41, 2.45, 2.49, 2.5, 2.5, 2.57], "Ta": [2.54]}, "next_atom_beyond_those_A": 3.18, "Voronoi_volume_A3": 12.3, "Bader_charge_e": -0.17}, "top_over_the_lowest_form_eV": {"r²SCAN": 1.07}}, {"hop": 3, "between_forms": ["D", "E"], "atoms_that_move_A": [["Cu", 2.07], ["Ca", 1.21]], "Ca_at_the_top": {"height_A": -3.25, "neighbours_A": {"Cu": [2.61, 2.61, 2.62, 2.64, 2.66, 2.69, 2.71, 2.76, 2.77, 2.78, 2.78, 2.82]}, "next_atom_beyond_those_A": 3.25, "Voronoi_volume_A3": 13.9, "Bader_charge_e": 1.22}, "top_over_its_two_ends_eV": {"r²SCAN": [0.7, 0.03]}, "top_over_the_lowest_form_eV": {"r²SCAN": 1.09}}], "lowest_route_along_[-101]": {"hops_in_a_repeat": 11, "repeat_A": {"[-101]": 2.53, "[1-21]": 4.38}, "highest_hop": 3, "migration_barrier_eV": {"r²SCAN": 1.09, "PBEsol": 1.01, "RPBE": 0.96}}, "lowest_route_along_[1-21]": {"hops_in_a_repeat": 11, "repeat_A": {"[-101]": 2.53, "[1-21]": 4.38}, "highest_hop": 3, "migration_barrier_eV": {"r²SCAN": 1.09, "PBEsol": 1.01, "RPBE": 0.96}}}, {"defect": "Ca as an interstitial, or on a site beside an interstitial Cu atom", "no_result": "No form of it was relaxed at the interface in an otherwise unchanged host."}], "result": {"in the perfect crystal": {"carried_in_r²SCAN_by": "Ca in place of Cu, with one Cu vacancy", "activation_energy_eV": {"r²SCAN": 1.35, "PBEsol": 1.47, "RPBE": 1.16}}, "along [-101]": {"carried_in_r²SCAN_by": "Ca in place of Cu, with one Cu vacancy", "activation_energy_eV": {"r²SCAN": 1.09, "PBEsol": 1.05, "RPBE": 1.02}}, "along [1-21]": {"carried_in_r²SCAN_by": "Ca in place of Cu, with one Cu vacancy", "activation_energy_eV": {"r²SCAN": 1.09, "PBEsol": 1.05, "RPBE": 1.02}}, "segregation_energy_eV_negative_if_bound": {"r²SCAN": -0.27, "PBEsol": -0.15, "RPBE": -0.46}, "easiest_top_over_the_lowest_state_in_the_perfect_crystal_eV": {"r²SCAN": 0.82, "PBEsol": 0.9, "RPBE": 0.56}, "easiest_direction_less_the_perfect_crystal_eV": {"r²SCAN": -0.26, "PBEsol": -0.42, "RPBE": -0.14}, "agreement": "The methods agree on the sign. In r²SCAN, PBEsol and RPBE the activation energy is lower along the interface. They span 0.28 eV, or 67% of the largest.", "with_the_segregation_energy_counted": {"about": "That difference plus the segregation energy is the change in the activation energy of the flux of Ca, while it's dilute and in equilibrium with the perfect crystal. A strongly bound one soon fills its sites, and then gains less.", "easiest_direction_less_the_perfect_crystal_eV": {"r²SCAN": -0.53, "PBEsol": -0.57, "RPBE": -0.6}, "agreement": "The methods agree on the sign. In r²SCAN, PBEsol and RPBE that flux has a lower activation energy along the interface. They span 0.07 eV, or 12% of the largest."}, "log10_rates": {"about": "The common logarithm of (kT/h) exp(−E/kT), per second, with that activation energy as E. The prefactor is assumed, and entropies and correlation are left out, so it may be off by a few powers of ten.", "at_100_C": {"easiest direction": {"r²SCAN": -1.8, "PBEsol": -1.3, "RPBE": -0.9, "spread": 0.9}, "perfect crystal": {"r²SCAN": -5.3, "PBEsol": -7.0, "RPBE": -2.8, "spread": 4.2}}, "at_400_C": {"easiest direction": {"r²SCAN": 5.0, "PBEsol": 5.3, "RPBE": 5.5, "spread": 0.5}, "perfect crystal": {"r²SCAN": 3.0, "PBEsol": 2.1, "RPBE": 4.5, "spread": 2.4}}}}, "structures": {"of": "Ca in place of Cu, with one Cu vacancy, at the interface, relaxed in r²SCAN", "cell_A": [[7.5849, 4.3791, 0.0], [-7.5849, 4.3791, 0.0], [0.0, 0.0, 25.7241]], "interface_at_z_A": 12.86, "symbols": "N N N Ta Ta Ta N N N Ta Ta Ta N N N Ta Ta Ta Cu Cu Cu Cu Cu Cu Cu Cu Cu Cu Cu Cu Ta Ta Ta N N N Ta Ta Ta N N N Ta Ta Ta Ta Ta Ta N N N Ta Ta Ta N N N Ta Ta Ta Ta Ta Ta N N N Ta Ta Ta N N N Ta Ta Ta Cu Cu Cu Cu Cu Cu Cu Cu Cu Cu Cu Cu Cu Cu Cu Cu Cu Cu Cu Cu Cu Cu Cu Cu Cu Cu Cu Cu Cu Cu Cu Cu Cu Cu Cu Cu Cu Cu Cu Cu Cu Cu Cu Cu Cu Cu Cu Cu Cu Cu Cu Cu Cu Cu Cu Cu Cu Cu Cu Cu Cu Cu Cu Cu Cu Cu Cu Cu Cu Cu Ca", "lowest_form_A": [[2.48, 4.38, 21.23], [2.49, 1.46, 21.23], [-0.05, 2.93, 21.23], [1.62, 0.02, 22.7], [4.19, 1.46, 22.7], [1.63, 2.9, 22.7], [-0.05, 8.76, 21.23], [-0.04, 5.84, 21.23], [-2.58, 7.31, 21.23], [-0.9, 4.4, 22.7], [1.66, 5.84, 22.7], [-0.9, 7.28, 22.7], [5.01, 8.76, 21.23], [5.01, 5.84, 21.23], [2.48, 7.31, 21.23], [4.15, 4.4, 22.7], [6.72, 5.84, 22.7], [4.15, 7.28, 22.7], [0.8, 1.46, 24.98], [-0.38, 3.5, 25.01], [2.15, 3.8, 25.01], [3.15, 1.46, 25.01], [-1.73, 5.84, 24.98], [-2.91, 7.88, 25.01], [-0.38, 8.18, 25.01], [0.62, 5.84, 25.01], [3.32, 5.84, 24.98], [2.14, 7.88, 25.01], [4.68, 8.18, 25.01], [5.68, 5.84, 25.01], [1.63, 0.03, 14.02], [4.16, 1.49, 14.02], [1.63, 2.94, 14.08], [2.47, 4.4, 15.5], [2.48, 1.48, 15.5], [-0.06, 2.94, 15.5], [1.63, 0.02, 16.91], [4.16, 1.48, 16.91], [1.63, 2.94, 16.93], [5.0, 0.01, 18.36], [2.48, 1.47, 18.36], [-0.05, 2.93, 18.36], [1.64, 0.01, 19.8], [4.16, 1.47, 19.8], [1.64, 2.93, 19.81], [-0.9, 4.39, 14.01], [1.64, 5.85, 14.01], [-0.9, 7.33, 13.89], [-0.06, 8.78, 15.46], [-0.06, 5.87, 15.45], [-2.58, 7.33, 15.46], [-0.9, 4.4, 16.9], [1.63, 5.86, 16.9], [-0.9, 7.32, 16.88], [2.48, 4.39, 18.36], [-0.05, 5.86, 18.35], [-2.58, 7.31, 18.35], [-0.89, 4.39, 19.8], [1.64, 5.85, 19.8], [-0.89, 7.31, 19.8], [4.14, 4.41, 14.02], [6.69, 5.88, 14.03], [4.15, 7.33, 14.01], [5.0, 8.78, 15.48], [5.0, 5.87, 15.48], [2.47, 7.32, 15.48], [4.16, 4.4, 16.91], [6.69, 5.86, 16.91], [4.16, 7.32, 16.91], [7.53, 4.39, 18.35], [5.0, 5.85, 18.36], [2.48, 7.31, 18.36], [4.16, 4.39, 19.8], [6.69, 5.85, 19.8], [4.16, 7.31, 19.8], [2.06, 0.66, 1.37], [0.85, 2.87, 1.37], [3.34, 2.88, 1.36], [4.59, 0.72, 1.38], [3.36, -0.08, 3.44], [2.1, 2.1, 3.44], [-0.43, 2.12, 3.44], [0.83, -0.08, 3.44], [0.84, 1.34, 5.5], [-0.42, 3.53, 5.51], [2.11, 3.53, 5.5], [3.38, 1.34, 5.52], [2.13, 0.59, 7.6], [0.84, 2.77, 7.58], [3.38, 2.76, 7.58], [4.66, 0.57, 7.58], [2.06, 2.12, 9.67], [-0.43, 1.95, 9.7], [0.8, -0.21, 9.56], [2.32, 4.12, 11.85], [2.43, 1.63, 12.01], [0.22, 0.55, 11.79], [0.26, 2.9, 11.85], [-0.48, 5.04, 1.37], [-1.68, 7.25, 1.37], [0.81, 7.26, 1.36], [2.06, 5.11, 1.38], [0.83, 4.3, 3.43], [-0.43, 6.48, 3.43], [-2.96, 6.49, 3.44], [-1.71, 4.29, 3.44], [-1.68, 5.72, 5.5], [-2.95, 7.91, 5.5], [-0.41, 7.91, 5.5], [0.85, 5.72, 5.5], [-0.38, 4.97, 7.57], [-1.64, 7.15, 7.55], [0.88, 7.14, 7.57], [2.14, 4.93, 7.57], [0.88, 4.18, 9.68], [-0.41, 6.4, 9.71], [-2.88, 6.43, 9.56], [-1.52, 4.2, 9.63], [0.24, 5.3, 11.8], [-2.07, 5.39, 11.78], [-3.15, 7.4, 11.78], [4.58, 5.04, 1.37], [3.38, 7.25, 1.37], [5.87, 7.26, 1.36], [7.12, 5.1, 1.38], [5.88, 4.3, 3.43], [4.62, 6.48, 3.44], [2.1, 6.5, 3.45], [3.35, 4.3, 3.44], [3.37, 5.72, 5.51], [2.12, 7.92, 5.53], [4.63, 7.91, 5.52], [5.9, 5.72, 5.5], [4.65, 4.94, 7.57], [3.39, 7.14, 7.62], [5.9, 7.15, 7.59], [7.17, 4.97, 7.56], [5.95, 4.15, 9.66], [4.72, 6.29, 9.64], [2.06, 6.26, 9.65], [3.46, 4.2, 9.68], [5.55, 7.42, 11.79], [5.48, 5.1, 11.8], [3.4, 6.15, 11.79], [1.35, 7.33, 11.79], [3.41, -0.2, 10.33]], "top_of_the_easiest_route_A": [[2.48, 4.38, 21.23], [2.49, 1.46, 21.23], [-0.05, 2.93, 21.23], [1.62, 0.02, 22.7], [4.19, 1.46, 22.7], [1.63, 2.9, 22.7], [-0.05, 8.76, 21.23], [-0.04, 5.84, 21.23], [-2.58, 7.31, 21.23], [-0.9, 4.4, 22.7], [1.66, 5.84, 22.7], [-0.9, 7.28, 22.7], [5.01, 8.76, 21.23], [5.01, 5.84, 21.23], [2.48, 7.31, 21.23], [4.15, 4.4, 22.7], [6.72, 5.84, 22.7], [4.15, 7.28, 22.7], [0.8, 1.46, 24.98], [-0.38, 3.5, 25.01], [2.15, 3.8, 25.01], [3.15, 1.46, 25.01], [-1.73, 5.84, 24.98], [-2.91, 7.88, 25.01], [-0.38, 8.18, 25.01], [0.62, 5.84, 25.01], [3.32, 5.84, 24.98], [2.14, 7.88, 25.01], [4.68, 8.18, 25.01], [5.68, 5.84, 25.01], [1.63, 0.05, 14.04], [4.19, 1.5, 14.07], [1.64, 2.91, 14.04], [2.49, 4.39, 15.5], [2.49, 1.48, 15.51], [-0.04, 2.94, 15.5], [1.64, 0.01, 16.92], [4.17, 1.47, 16.93], [1.64, 2.94, 16.92], [5.01, 0.01, 18.36], [2.48, 1.47, 18.37], [-0.04, 2.93, 18.36], [1.64, 0.01, 19.81], [4.17, 1.47, 19.81], [1.64, 2.93, 19.81], [-0.87, 4.41, 14.05], [1.67, 5.85, 14.02], [-0.9, 7.28, 14.03], [-0.05, 8.77, 15.5], [-0.03, 5.86, 15.5], [-2.57, 7.32, 15.51], [-0.88, 4.39, 16.92], [1.65, 5.86, 16.91], [-0.88, 7.31, 16.92], [2.49, 4.39, 18.36], [-0.04, 5.85, 18.36], [-2.57, 7.31, 18.36], [-0.89, 4.38, 19.81], [1.64, 5.85, 19.81], [-0.89, 7.31, 19.81], [4.17, 4.42, 14.02], [6.7, 5.86, 14.03], [4.18, 7.34, 13.93], [5.02, 8.78, 15.49], [5.01, 5.87, 15.47], [2.5, 7.32, 15.46], [4.17, 4.4, 16.91], [6.7, 5.85, 16.92], [4.17, 7.32, 16.89], [7.54, 4.39, 18.36], [5.01, 5.85, 18.36], [2.49, 7.31, 18.36], [4.17, 4.39, 19.81], [6.7, 5.85, 19.81], [4.17, 7.31, 19.8], [2.02, 0.66, 1.35], [0.82, 2.87, 1.35], [3.31, 2.89, 1.36], [4.55, 0.73, 1.36], [3.29, -0.07, 3.42], [2.04, 2.12, 3.41], [-0.51, 2.13, 3.41], [0.76, -0.07, 3.4], [0.73, 1.37, 5.43], [-0.52, 3.54, 5.49], [2.01, 3.54, 5.5], [3.32, 1.39, 5.43], [2.05, 0.69, 7.36], [0.73, 2.77, 7.57], [3.29, 2.8, 7.56], [4.52, 0.59, 7.59], [2.02, 2.25, 9.66], [-0.58, 2.05, 9.62], [1.97, 3.76, 11.69], [2.94, 1.33, 11.85], [0.64, 1.49, 11.82], [-0.67, 3.37, 11.73], [-0.51, 5.04, 1.36], [-1.7, 7.26, 1.36], [0.78, 7.26, 1.35], [2.02, 5.11, 1.37], [0.76, 4.29, 3.4], [-0.5, 6.49, 3.41], [-3.01, 6.52, 3.41], [-1.78, 4.31, 3.43], [-1.77, 5.74, 5.5], [-3.03, 7.94, 5.49], [-0.52, 7.92, 5.45], [0.75, 5.69, 5.44], [-0.53, 4.96, 7.54], [-1.78, 7.16, 7.58], [0.72, 7.09, 7.44], [2.0, 4.96, 7.59], [0.67, 4.26, 9.66], [-0.65, 6.37, 9.68], [-3.13, 6.3, 9.67], [-1.75, 4.18, 9.57], [-0.47, 8.09, 11.74], [0.27, 5.7, 11.83], [-2.22, 5.21, 11.8], [-2.93, 7.59, 11.79], [4.54, 5.05, 1.36], [3.34, 7.26, 1.36], [5.83, 7.26, 1.36], [7.08, 5.11, 1.36], [5.82, 4.32, 3.4], [4.54, 6.5, 3.43], [2.03, 6.5, 3.42], [3.28, 4.32, 3.44], [3.26, 5.75, 5.53], [2.01, 7.92, 5.47], [4.52, 7.94, 5.52], [5.78, 5.75, 5.44], [4.53, 4.98, 7.54], [3.22, 7.22, 7.67], [5.77, 7.16, 7.53], [7.02, 4.99, 7.46], [5.77, 4.18, 9.63], [4.56, 6.35, 9.6], [2.06, 6.22, 9.75], [3.37, 4.2, 9.66], [3.6, 8.4, 10.27], [5.65, 5.62, 11.71], [3.35, 5.64, 11.76], [2.04, 7.55, 11.94], [1.0, -0.16, 9.61]]}, "run_times": ["search for forms and paths on the learned potential PET-MAD, 25 runs (107 to 148 atoms): 2 to 3,245 s each on 8 vCPUs (AMD EPYC, Intel Xeon).", "search for forms and paths on the learned potential PET-MAD, 3 runs (146 to 148 atoms): 2 to 3,147 s each on 16 vCPUs (AMD EPYC, Intel Xeon).", "force constants on the learned potential PET-MAD, from which DFT's optimiser starts, 16 runs (146 to 148 atoms): 49 to 295 s each on 8 vCPUs (AMD EPYC, Intel Xeon).", "r²SCAN relaxations of forms, paths and saddles in the DFT code, 24 runs (146 to 148 atoms): 13 to 240 s each on one H100.", "r²SCAN single point, with a search for lower electronic states, in the DFT code, 15 runs (107 to 147 atoms): 39 to 70 s each on one H100.", "PBEsol stresses of the perfect crystal, for its lattice, in the DFT code (1 atoms): 4 s on 16 vCPUs (AMD EPYC).", "PBEsol single point, with a search for lower electronic states, in the DFT code, 10 runs (107 to 147 atoms): 24 to 47 s each on one H100.", "RPBE stresses of the perfect crystal, for its lattice, in the DFT code (1 atoms): 5 s on 16 vCPUs (AMD EPYC).", "RPBE single point, with a search for lower electronic states, in the DFT code, 10 runs (107 to 147 atoms): 25 to 48 s each on one H100.", "r²SCAN single point, with a search for lower electronic states, in the DFT code (147 atoms): 59 s on one H200.", "PBEsol single point, with a search for lower electronic states, in the DFT code (147 atoms): 34 s on one H200.", "RPBE single point, with a search for lower electronic states, in the DFT code (147 atoms): 35 s on one H200.", "r²SCAN relaxations of forms, paths and saddles in the DFT code, 4 runs (107 to 108 atoms): 323 to 667 s each on 8 vCPUs (AMD EPYC 9755)."]}